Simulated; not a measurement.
{"step": "SiH3Cl* → SiH3* + Cl*", "covered_by": "Me-amd*, 4 in the cell, or 2.7 a nm²", "abbreviations": {"Me-amd": "N,N'-dimethylacetamidinate, C4H9N2"}, "face": "CoSi₂(111)", "about": "Part of a network of reactions for the thermal atomic layer deposition of CoSi2 on itself. The slab was cut from the crystal at rev-vdW-DF2's lattice (a = 5.349 Å), and is 10.7 Å thick, with its lowest 50% of atoms held and Si outermost. In rev-vdW-DF2 it had the lowest surface energy of 18 endings of 9 low-index faces that aren't polar, each in its smallest cell, at chemical potentials midway between those of the film's equilibria with its two neighbouring solids. In rev-vdW-DF2's tests of this slab with Cl, CO and an adatom, a finer k-mesh than the energies' moved an energy of adsorption by up to 0.02 eV (1.6%), a wider cell (where the site was the same) by 0.01 eV (1.2%), and more held layers by 0.09 eV (7.5%), where the percentages are of those energies' mean size.", "method": "Plane-wave PAW DFT in our DFT code. rev-vdW-DF2 made the structures and vibrations, from starts that learned potentials proposed, and r²SCAN+rVV10, optB88-vdW and RPBE are single points on those structures. optB88-vdW is close kin to rev-vdW-DF2, so their agreement shows little. RPBE has no dispersion, so it binds large fragments too weakly, to the slab and to each other. A star marks what is adsorbed. Energies are electronic, with no zero-point energy unless they say so. PET-MAD ran with D3 dispersion. The slab is Co48Si96, with its lowest 72 atoms held, in a cell of 1.49 nm² by 30 Å, with a dipole correction. Its k-mesh is 2×2 shifted for structures and 3×3 shifted for energies, which are extrapolated from a Gaussian smearing of 0.2 eV. Each energy had a search for lower electronic states. rev-vdW-DF2's also tested for a magnet, and the other methods have spin only where it found one. In a bond or a structure the slab's atoms are marked (s) and the layer's (l), and z is from the slab's highest atom under the layer alone. Atoms count as bonded within 1.22 times the sum of their covalent radii plus 0.1 Å, and hollows of different stacking aren't told apart. Wavenumbers are with the slab held still, so by the reduced mass the stretch of a bond to one of its atoms is too low, by up to about half where that atom is much the lighter. The layer is held still too, so the stretch of a heavy atom's bond to one of its light atoms can be several times too low. The layer's copies are spectators, and whatever the equation names is added to them. Every structure has that same count, which stay whole on the slab but are arranged anew, and its energy is taken against the layer alone, as its own search arranged it, which needn't be the lowest way. What is added can squeeze the spectators into the rest of a small cell, which can cost more than on a wide face at this coverage. Only a metal atom that is added, bare or in a complex, may bond to spectators, and not if one of its ligands is their like. Any other bond to one counts as another species, and so as another step. Whether such a layer would form, or last at a process's temperature, isn't tested here. Each reactant and product is at its lowest found, in a cell of its own with the whole layer. But SiH3Cl* was sought by landing the free molecule, so a lower form may lie behind a barrier. A path may pass through such a form, and the values still count from the given one.", "the_layer_alone_in_rev-vdW-DF2": {"copies_by_their_bonds": {"N to 1 Co; N to 1 Si": 3, "N to 1 Co and 1 Si; N to 1 Si": 1}}, "search": "The learned potential PET-MAD began 18 scans and 40 guesses with the bonds half made, tried tops in 80 further arrangements of the spectators, and refined the lowest. DFT tried 2 of its lowest paths, and a lower one may exist. Moves between sites, of the spectators too, are taken to be faster than the step.", "known_errors": ["Against 15 barriers of small molecules on Ru, Rh, Ir and NiAl, derived from measurements (three are those of functionals that match molecular beams, one of them RPBE), the mean absolute error was 0.41 eV (46% of the mean size) in rev-vdW-DF2, 0.50 (55%) in r²SCAN+rVV10, 0.35 (39%) in optB88-vdW and 0.16 (18%) in RPBE. On average rev-vdW-DF2 put the 7 from the gas 0.56 eV (77%) too low, the 5 splittings on the surface 0.29 eV (31%) too low and the 3 recombinations 0.28 eV (22%) too high. In rev-vdW-DF2, 29 differences between them of over 0.2 eV (0.87 on average) were 58% off, and 86% had the right sign. So rev-vdW-DF2 missed our pass mark (0.2 eV and 25%, with differences under 50% off and 85% right in sign). RPBE met it. Trends between faces are barely tested. No measured case had a halogen, a precursor or a large ligand, or was on Mo or a silicide.", "That check is of clean faces. Among spectators only two values were checked, water's binding among O on Ru and CO's barrier to burning among O on Rh (with 0.44 of a layer, against the measured 0.5), and the mean absolute error was 0.18 eV (20% of the mean size) in rev-vdW-DF2, 0.33 (37%) in r²SCAN+rVV10, 0.18 (21%) in optB88-vdW and 0.27 (30%) in RPBE. These are too few for a pass.", "A lower arrangement may exist. A fragment that is no step's reactant has seldom had such a start.", "Of 161 random states and tops on covered faces, a search twice as long from another seed found one lower by over 0.1 eV for 29 (18%), by 1.12 eV at most, and only a higher one for 25. It found one for 1 of the 2 that had none.", "In 14 random cases with no spin in the narrower cells, VASP's r²SCAN+rVV10 gave the saddles' heights over their two ends within 0.008 eV of this program's on average (1.0% of their mean size), and 0.04 eV at worst."], "outcome": "The top is a saddle that was converged on DFT's forces, with a negative curvature along its mode. DFT relaxations from its two sides gave the structures before and after it. Those could stop at 0.05 eV/Å, so either may be a shelf and no true minimum. The saddle's mode hardly changes the reacting Si–Cl distance, so it's mainly another motion, such as a turn, a slide or an approach to the slab.", "top_above_the_reactants_eV": {"covered": {"rev-vdW-DF2": 0.79}, "clean": {"rev-vdW-DF2": 0.76, "r²SCAN+rVV10": 0.8, "optB88-vdW": 0.83, "RPBE": 1.0}}, "top_above_the_free_molecule_eV": {"covered": {"rev-vdW-DF2": 0.23, "r²SCAN+rVV10": 0.22, "optB88-vdW": 0.11, "RPBE": 1.7, "range": "1.59 eV, 281% of their mean size (0.12 eV without RPBE)", "signs": "agree"}, "clean": {"rev-vdW-DF2": 0.46, "r²SCAN+rVV10": 0.5, "optB88-vdW": 0.47, "RPBE": 1.14}}, "top_above_the_products_eV": {"covered": {"rev-vdW-DF2": 2.04, "r²SCAN+rVV10": 2.04, "optB88-vdW": 2.05, "RPBE": 2.3, "range": "0.26 eV, 12% of their mean size (0.01 eV without RPBE)"}, "clean": {"rev-vdW-DF2": 1.53, "r²SCAN+rVV10": 1.83, "optB88-vdW": 1.45, "RPBE": 1.46}}, "reaction_energy_eV": {"covered": {"rev-vdW-DF2": -1.25, "signs": "agree"}, "clean": {"rev-vdW-DF2": -0.78, "optB88-vdW": -0.62, "RPBE": -0.46}}, "rise_of_the_top_from_the_clean_face_eV": {"rev-vdW-DF2": -0.23, "r²SCAN+rVV10": -0.29, "optB88-vdW": -0.36, "RPBE": 0.56, "range": "0.92 eV, 256% of their mean size (0.13 eV without RPBE)", "signs": "differ, but only by RPBE's"}, "rates": {"about": "By transition-state theory, at kT/h over the highest in free energy of the top and the two sides, with no tunnelling, diffusion or count of equivalent paths. Where two fragments meet, a constant is per site, and is to be multiplied by both coverages. The adsorbate's atoms vibrate harmonically on a rigid slab, with imaginary modes and those under 50 cm⁻¹ raised to that, which understates the entropy of what is loosely bound. They leave out the layer's own vibrations and the entropy of its arrangements.", "°C": [200, 300, 400], "forward": {"rev-vdW-DF2_zero_point_change_to_the_top_eV": -0.02, "rev-vdW-DF2_prefactor_over_the_top_at_300_°C_per_s": "3.5e+11", "log10_rate_constant_per_s": {"rev-vdW-DF2": [3.3, 4.7, 5.8], "r²SCAN+rVV10": [3.1, 4.6, 5.6], "optB88-vdW": [3.5, 4.9, 5.9], "RPBE": [-1.8, 0.5, 2.2], "range": [5.3, 4.4, 3.7], "range_without_RPBE": [0.4, 0.3, 0.3]}}, "backward": {"rev-vdW-DF2_zero_point_change_to_the_top_eV": 0.02, "rev-vdW-DF2_prefactor_over_the_top_at_300_°C_per_s": "1.8e+12", "log10_rate_constant_per_s": {"rev-vdW-DF2": [-9.7, -5.9, -3.2], "r²SCAN+rVV10": [-9.7, -5.9, -3.2], "optB88-vdW": [-9.8, -6.0, -3.3], "RPBE": [-12.5, -8.2, -5.2], "range": [2.8, 2.3, 2.0], "range_without_RPBE": [0.1, 0.1, 0.1]}}, "from_the_gas": {"about": "Of an ideal gas that is trapped at every collision, and then either leaves or takes this step, on 15 sites a nm². It assumes a free way to where the path begins, which may be a ready hole in the layer, so the real chance may be orders of magnitude lower.", "collisions_per_site_and_s_at_10_Pa": [9900.0, 9000.0, 8300.0], "log10_chance_per_collision_if_the_way_in_is_free": {"rev-vdW-DF2": [-7.2, -6.6, -6.1], "r²SCAN+rVV10": [-7.0, -6.4, -6.0], "optB88-vdW": [-5.8, -5.5, -5.2], "RPBE": [-22.7, -19.4, -17.1], "range": [16.9, 13.9, 11.9], "range_without_RPBE": [1.4, 1.1, 0.9]}}}, "in_rev-vdW-DF2": {"apart": {"SiH3Cl*": "no bond to the slab", "Cl*": "Cl to 1 Si", "SiH3*": "Si to 1 Co and 2 Si"}, "along_the_path": {"before": {"eV_against_the_top_on_the_structures_mesh": -0.73, "parting_Si1–Cl5_Å": 2.15, "bonded": "no bond to the slab"}, "top": {"eV_against_the_top_on_the_structures_mesh": 0.0, "parting_Si1–Cl5_Å": 3.16, "bonded": "Si to 1 Si"}, "after": {"eV_against_the_top_on_the_structures_mesh": -0.62, "parting_Si1–Cl5_Å": 3.15, "bonded": "Si to 1 Si; Cl to 1 Si"}}, "at_the_top": {"bonds_to_the_slab_Å": {"Si1–Si(s)": [2.37]}, "own_bonds_Å": {"Si1–H2": 1.51, "Si1–H3": 1.48, "Si1–H4": 1.48}, "bader_charge_e": -0.66, "bader_charges_e": {"Si1": 2.01, "H2": -0.67, "H3": -0.65, "H4": -0.64, "Cl5": -0.71}, "work_function_eV": {"the_layer_alone": 2.35, "with_it": 3.28}, "wavenumbers_cm-1": "73i 99 134 145 168 275 374 488 604 807 845 967 2039 2182 2222", "to_the_nearest_spectators_Å": ["H2–H(l) 2.07", "Cl5–H(l) 2.33", "Cl5–H(l) 2.38"], "structure_Å": "Si1 0.00 0.00 2.21; H2 0.72 -0.73 3.32; H3 0.17 1.43 2.54; H4 -1.38 -0.54 2.19; Cl5 -2.37 1.82 3.22; Si(s) 0.77 -0.51 0.03; H(l) 0.65 -2.80 3.24; H(l) -4.45 0.77 3.08; H(l) -3.58 3.86 3.09"}}, "notes": ["Some of the clean face's values are from a cell of another width.", "The two faces' tops are bound in unlike ways, so their difference includes a change of path.", "In RPBE the reactant lies above the free molecule at this structure, so barriers and rates from that state mean little there."], "doubts": ["The barrier to getting through the layer from the gas has no estimate here, and may be what limits this step."], "run_times": ["a search for a fragment's layers with the learned potential PET-MAD (249 atoms): 7,604 s on 16 vCPUs (AMD EPYC).", "anneals by molecular dynamics, and relaxations with a learned potential, and not DFT (204 atoms): 134 s on one shared H100.", "relaxations with a learned potential, and not DFT (204 atoms): 2 s on one shared H100.", "rev-vdW-DF2 relaxation of a slab in our DFT code, 4 runs (204 atoms): 276 to 642 s each on 16 vCPUs (AMD EPYC).", "rev-vdW-DF2 single point on a slab in our DFT code, with a search for lower electronic states, 2 runs (204 to 209 atoms): 492 to 1,319 s each on 32 vCPUs (Intel Xeon).", "a search for a fragment's poses with the learned potential PET-MAD (149 atoms): 309 s on 16 vCPUs (Intel Xeon).", "a search for a step's saddles with the learned potential PET-MAD, 2 runs (149 to 209 atoms): 2,426 to 5,622 s each on 16 vCPUs (AMD EPYC).", "a search for a fragment's poses among spectators with the learned potential PET-MAD (209 atoms): 1,032 s on 16 vCPUs (AMD EPYC).", "rev-vdW-DF2 search for a saddle and its ends in our DFT code, with the learned potential PET-MAD choosing the steps (209 atoms): 2,045 s on 16 vCPUs (AMD EPYC).", "r²SCAN+rVV10 single point on a slab in our DFT code, with a search for lower electronic states, 2 runs (204 to 209 atoms): 326 to 687 s each on 32 vCPUs (AMD EPYC, Intel Xeon).", "optB88-vdW single point on a slab in our DFT code, with a search for lower electronic states, 2 runs (204 to 209 atoms): 76 to 101 s each on 32 vCPUs (AMD EPYC).", "RPBE single point on a slab in our DFT code, with a search for lower electronic states, 2 runs (204 to 209 atoms): 142 to 188 s each on 32 vCPUs (Intel Xeon).", "rev-vdW-DF2 single point on a slab in our DFT code, with a search for lower electronic states (204 atoms): 116 s on 16 vCPUs (Intel Xeon).", "rev-vdW-DF2 force constants of an adsorbate by finite differences in our DFT code (209 atoms): 665 s on 16 vCPUs (AMD EPYC)."]}